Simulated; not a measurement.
{"material": "amorphous SiO₂/largely crystalline HfO₂ with an oxide layer of 75% Ta and 25% Mo", "family": "dipole layers between amorphous silica and largely crystalline hafnia", "design": {"dopant": "Mo", "codopant": "Ta", "share": 75}, "added_cations_1e14_per_cm2": {"Mo": 1.81, "Ta": 5.44}, "method": "Learned potentials made this structure. NEP89 quenched the two films, and PET-MAD relaxed them, and then, with every mass set to 25 u, melted the middle of the stack at 5000 K, held it at 3200 K for 4.5 ps, cooled it to 1400 K in 9 ps and then to 100 K, and relaxed it. r²SCAN at 500 eV (PAW, Γ point, dipole correction) then relaxed it for up to 12 steps, towards 0.12 eV/Å. Atoms tagged 0 stayed where the potentials put them, and those tagged 2 moved as one body. The undoped stacks' and crystalline oxides' values were calculated beforehand in the DFT code, with the same PAW files. A threshold shift is the vacuum step of a blank, which is the same stack with a layer of HfO₂, less this stack's.", "check_against_measurements": "This method missed its check: for six elements, differences between mean shifts were 0.32 V off, where 0.25 was allowed and predicting no change gives 0.44. That supports a large change's direction, and not its size. The other quantities are unchecked. No measured shift was compared for Mo.", "limits": "There is no silicon channel, gate metal or fixed charge, and the layer was put at the interface by hand. The potentials have no explicit long-range electrostatics. PET-MAD's energies favour large dipoles more than r²SCAN's do, so it probably exaggerates differences between layers. The slab's free faces can set its gap. The melt's height is fixed by an assumed volume for each oxide, which the added thickness mostly repeats.", "note": "This is one small glass. Its step scatters from glass to glass by 0.6 to 1.2 V, depending on the layer, so only the mean of many is a prediction. A state's shares are as the DFT code divides it among the atoms, and another division would give other shares.", "zero_of_the_shifts": "The blank only adds HfO₂ to HfO₂, which should shift nothing, yet its vacuum step lies 0.26 ± 0.05 V from that of the stack with no layer, for an unknown cause. So the zero of these shifts is unsure by about that much, and those from the blank were mostly more negative than the measured ones.", "threshold_shift_of_all_cells_V": {"mean": -0.332, "standard_error": 0.071, "cells": 123, "mean_from_the_stack_with_no_layer": -0.061}, "r2SCAN": {"vacuum_step_hafnia_less_silica_eV": -1.802, "slab_gap_eV": 2.709, "highest_filled_state_shares": {"Si": 0.0, "O": 0.96, "Hf": 0.01, "Ta": 0.0, "Mo": 0.02}, "lowest_empty_state_shares": {"Si": 0.0, "O": 0.41, "Hf": 0.03, "Ta": 0.02, "Mo": 0.55}, "threshold_shift_V": -0.111, "largest_force_left_eV_per_angstrom": 0.114, "dopants": {"Mo": {"effective_coordination_number": 3.59, "oxygen_bond_angstrom": 1.781, "share_of_its_oxygens_on_Si": 0.11, "share_of_its_oxygens_on_Hf": 0.56}, "Ta": {"effective_coordination_number": 5.36, "oxygen_bond_angstrom": 1.956, "share_of_its_oxygens_on_Si": 0.43, "share_of_its_oxygens_on_Hf": 0.43}}, "Si_O_Si_bridges": 42, "oxygens_on_one_Si": 13, "O_O_bonds": 0}, "structure_from_the_learned_potentials": {"cell_angstrom": [10.5, 10.5, 30.0], "elements": "Si Si O O O O Si Si O Si Si Si O O Si O O O O O Si Si Si O Si Si O O Si Si O Si O O O O O Si Si O O O O O O O O O O O Si O Si O O O Si O O O Si O O O O O O O O Si Si O O O O O O O O Hf Hf O Hf Hf O O Hf O O Hf Hf O O O Hf O O O O O O O Hf O O Hf Hf Hf Hf O O Hf Hf O O O Hf Hf O O O O O O Hf O O Hf Hf O O O O Hf O O Hf O O O Hf O Hf O O Ta O O O O Ta O O Ta O O O O O O O Mo Ta O O Ta O Ta O O Mo O O", "tags": "01010001011101111101010101100000111011110001101110110101101000011001101012222211222222211221121212121111111222211221222111212212121221111122111111111111111111111111111111111", "positions_angstrom": [[0.085, 1.847, 6.302], [0.996, 8.154, 9.348], [5.733, 1.923, 8.964], [9.125, 10.034, 12.116], [9.48, 2.924, 5.671], [9.494, 8.159, 6.242], [8.336, 3.964, 6.298], [0.195, 9.453, 12.057], [6.788, 7.422, 6.012], [2.976, 3.198, 11.539], [6.887, 1.603, 10.032], [1.526, 1.362, 13.661], [6.843, 3.628, 5.723], [10.337, 5.464, 11.964], [5.36, 7.804, 11.114], [1.477, 3.658, 11.222], [4.123, 7.932, 12.13], [6.738, 8.441, 11.712], [8.656, 5.58, 6.193], [5.703, 6.2, 11.427], [0.212, 9.227, 6.593], [10.433, 4.06, 11.192], [4.4, 2.756, 8.57], [9.365, 3.053, 11.866], [8.275, 7.118, 6.674], [8.789, 7.254, 9.756], [1.019, 9.126, 10.666], [4.267, 8.167, 5.231], [3.259, 9.254, 5.981], [3.869, 7.798, 8.349], [1.657, 8.867, 5.87], [5.261, 3.991, 5.984], [5.902, 6.372, 13.751], [8.108, 6.388, 10.933], [0.113, 8.014, 12.762], [4.216, 2.88, 5.359], [1.952, 1.058, 15.215], [5.834, 2.666, 15.917], [7.206, 6.149, 12.399], [3.886, 4.33, 12.28], [1.594, 2.156, 5.753], [10.28, 0.24, 6.106], [2.362, 7.375, 8.777], [4.899, 8.06, 9.595], [1.048, 0.023, 12.895], [8.092, 7.309, 8.294], [8.406, 1.615, 9.45], [2.69, 2.035, 12.695], [6.773, 2.645, 11.247], [3.715, 9.208, 7.551], [7.833, 3.108, 12.365], [8.664, 8.843, 10.038], [5.203, 6.975, 5.91], [7.364, 4.573, 12.736], [8.313, 3.641, 7.878], [9.104, 4.296, 15.339], [7.847, 9.551, 11.214], [0.012, 2.103, 7.904], [10.394, 6.974, 9.574], [4.516, 6.73, 7.35], [3.172, 1.799, 6.03], [5.078, 5.465, 5.284], [3.427, 1.845, 7.641], [3.666, 2.975, 10.042], [9.991, 3.926, 9.653], [3.462, 0.288, 5.474], [4.916, 3.97, 7.596], [0.308, 2.406, 21.027], [6.789, 0.144, 10.69], [9.313, 2.744, 8.772], [0.638, 6.504, 12.898], [0.502, 9.185, 8.212], [0.226, 4.057, 19.063], [4.376, 4.216, 22.957], [1.899, 2.461, 24.714], [4.708, 5.966, 24.768], [9.958, 2.458, 24.769], [1.899, 5.963, 24.715], [2.836, 0.506, 18.997], [7.339, 8.198, 17.107], [3.265, 9.462, 23.241], [7.148, 9.464, 24.713], [5.853, 7.712, 24.343], [0.602, 4.208, 24.344], [4.376, 0.714, 22.957], [1.848, 7.713, 22.756], [0.601, 7.709, 24.343], [3.692, 6.121, 14.794], [8.296, 9.464, 21.109], [0.604, 0.709, 24.344], [8.516, 9.462, 23.241], [8.252, 4.195, 19.128], [5.332, 2.528, 17.485], [9.628, 0.71, 22.956], [3.877, 2.477, 19.0], [7.098, 7.709, 22.756], [0.405, 1.103, 18.846], [1.899, 9.461, 24.714], [0.57, 9.372, 20.69], [7.15, 5.964, 24.716], [5.495, 8.006, 16.168], [3.044, 9.506, 21.08], [6.533, 0.769, 17.686], [3.046, 5.89, 21.1], [5.215, 3.935, 19.846], [1.73, 7.778, 20.637], [6.988, 4.401, 20.652], [3.264, 5.965, 23.242], [5.851, 0.712, 24.344], [4.707, 9.462, 24.768], [7.146, 2.461, 24.713], [9.495, 2.465, 19.499], [7.141, 7.866, 20.542], [9.959, 5.96, 24.766], [1.848, 4.212, 22.758], [1.298, 9.458, 16.904], [8.515, 2.459, 23.242], [8.515, 5.96, 23.241], [4.705, 2.465, 24.769], [5.374, 1.044, 19.628], [2.935, 2.453, 20.92], [3.507, 7.655, 19.272], [9.626, 4.208, 22.957], [7.975, 2.481, 21.097], [3.265, 2.464, 23.241], [7.098, 0.711, 22.757], [7.425, 2.24, 16.273], [5.85, 4.213, 24.345], [9.646, 5.82, 19.197], [7.095, 4.213, 22.758], [2.527, 2.474, 17.439], [1.848, 0.714, 22.756], [9.626, 7.711, 22.954], [4.385, 9.581, 19.384], [0.702, 7.46, 18.801], [8.291, 6.001, 21.079], [7.008, 0.473, 20.742], [5.192, 1.363, 15.204], [4.377, 7.714, 22.955], [9.958, 9.459, 24.768], [1.502, 0.601, 20.617], [0.504, 5.988, 20.761], [1.553, 4.181, 20.661], [6.481, 9.093, 18.789], [5.799, 6.263, 20.418], [4.036, 6.132, 12.897], [0.381, 6.153, 14.464], [9.362, 9.335, 18.106], [0.181, 2.278, 13.979], [6.032, 9.561, 13.962], [5.372, 6.058, 15.695], [8.321, 6.708, 13.566], [3.503, 9.423, 14.805], [9.134, 6.254, 15.205], [2.894, 4.394, 19.084], [9.225, 8.165, 15.857], [8.097, 7.175, 18.826], [10.192, 1.714, 16.529], [7.244, 10.024, 16.352], [4.83, 5.807, 17.599], [9.981, 6.297, 17.132], [5.048, 9.881, 15.297], [1.434, 1.064, 17.084], [2.184, 6.358, 12.56], [8.019, 1.046, 19.022], [9.145, 2.498, 15.108], [5.621, 4.142, 15.383], [4.226, 5.775, 19.4], [7.336, 6.296, 16.144], [4.73, 10.26, 17.382], [10.482, 8.329, 17.341], [7.87, 2.179, 13.704], [5.686, 9.351, 21.009]]}, "structure_after_r2SCAN": {"cell_angstrom": [10.5, 10.5, 30.0], "elements": "Si Si O O O O Si Si O Si Si Si O O Si O O O O O Si Si Si O Si Si O O Si Si O Si O O O O O Si Si O O O O O O O O O O O Si O Si O O O Si O O O Si O O O O O O O O Si Si O O O O O O O O Hf Hf O Hf Hf O O Hf O O Hf Hf O O O Hf O O O O O O O Hf O O Hf Hf Hf Hf O O Hf Hf O O O Hf Hf O O O O O O Hf O O Hf Hf O O O O Hf O O Hf O O O Hf O Hf O O Ta O O O O Ta O O Ta O O O O O O O Mo Ta O O Ta O Ta O O Mo O O", "tags": "01010001011101111101010101100000111011110001101110110101101000011001101012222211222222211221121212121111111222211221222111212212121221111122111111111111111111111111111111111", "positions_angstrom": [[0.085, 1.847, 6.302], [1.003, 8.148, 9.331], [5.733, 1.923, 8.964], [9.163, 10.03, 12.101], [9.48, 2.924, 5.671], [9.494, 8.159, 6.242], [8.336, 3.964, 6.298], [0.232, 9.445, 12.03], [6.788, 7.422, 6.012], [3.024, 3.184, 11.53], [6.886, 1.569, 10.024], [1.628, 1.331, 13.602], [6.843, 3.628, 5.723], [10.402, 5.466, 11.913], [5.401, 7.798, 11.084], [1.506, 3.608, 11.249], [4.197, 7.955, 12.13], [6.802, 8.389, 11.682], [8.656, 5.58, 6.193], [5.716, 6.182, 11.371], [0.212, 9.227, 6.593], [10.475, 4.045, 11.172], [4.4, 2.756, 8.57], [9.392, 3.059, 11.85], [8.275, 7.118, 6.674], [8.817, 7.228, 9.735], [1.05, 9.12, 10.644], [4.267, 8.167, 5.231], [3.259, 9.254, 5.981], [3.869, 7.798, 8.349], [1.657, 8.867, 5.87], [5.261, 3.991, 5.984], [6.021, 6.418, 13.673], [8.138, 6.338, 10.892], [0.168, 8.003, 12.728], [4.216, 2.88, 5.359], [2.08, 1.05, 15.147], [6.02, 2.739, 15.852], [7.249, 6.133, 12.356], [3.923, 4.308, 12.292], [1.594, 2.156, 5.753], [10.28, 0.24, 6.106], [2.362, 7.375, 8.777], [4.912, 8.066, 9.579], [1.106, -0.009, 12.875], [8.092, 7.309, 8.294], [8.409, 1.619, 9.454], [2.793, 1.972, 12.634], [6.789, 2.556, 11.285], [3.715, 9.208, 7.551], [7.864, 3.084, 12.358], [8.728, 8.812, 10.046], [5.203, 6.975, 5.91], [7.367, 4.548, 12.686], [8.313, 3.641, 7.878], [9.254, 4.31, 15.242], [7.89, 9.529, 11.199], [0.012, 2.103, 7.904], [10.417, 6.952, 9.544], [4.516, 6.73, 7.35], [3.172, 1.799, 6.03], [5.078, 5.465, 5.284], [3.427, 1.845, 7.641], [3.682, 3.002, 10.028], [10.026, 3.917, 9.638], [3.462, 0.288, 5.474], [4.916, 3.97, 7.596], [0.492, 2.458, 20.923], [6.813, 0.083, 10.63], [9.313, 2.744, 8.772], [0.73, 6.502, 12.826], [0.502, 9.185, 8.212], [0.411, 4.101, 18.959], [4.575, 4.267, 22.847], [2.098, 2.512, 24.605], [4.908, 6.017, 24.659], [10.157, 2.51, 24.659], [2.099, 6.014, 24.605], [3.013, 0.537, 18.885], [7.559, 8.253, 17.015], [3.465, 9.514, 23.132], [7.347, 9.515, 24.603], [6.052, 7.763, 24.233], [0.801, 4.259, 24.234], [4.575, 0.765, 22.848], [2.047, 7.764, 22.646], [0.8, 7.76, 24.233], [3.825, 6.162, 14.745], [8.479, 9.515, 21.002], [0.803, 0.76, 24.234], [8.716, 9.513, 23.132], [8.433, 4.243, 19.015], [5.496, 2.595, 17.408], [9.827, 0.761, 22.847], [4.055, 2.515, 18.894], [7.298, 7.76, 22.646], [0.578, 1.117, 18.772], [2.098, 9.512, 24.605], [0.764, 9.413, 20.62], [7.349, 6.016, 24.606], [5.707, 8.078, 16.038], [3.239, 9.565, 20.972], [6.715, 0.819, 17.584], [3.246, 5.94, 20.998], [5.394, 3.989, 19.757], [1.922, 7.825, 20.522], [7.184, 4.454, 20.538], [3.464, 6.016, 23.132], [6.05, 0.763, 24.234], [4.907, 9.513, 24.658], [7.345, 2.512, 24.604], [9.681, 2.508, 19.388], [7.332, 7.915, 20.433], [10.158, 6.011, 24.656], [2.047, 4.263, 22.649], [1.489, 9.502, 16.837], [8.714, 2.51, 23.133], [8.715, 6.011, 23.131], [4.905, 2.516, 24.66], [5.549, 1.08, 19.529], [3.125, 2.496, 20.818], [3.685, 7.699, 19.172], [9.825, 4.259, 22.848], [8.177, 2.533, 20.992], [3.465, 2.515, 23.132], [7.297, 0.762, 22.647], [7.6, 2.313, 16.25], [6.05, 4.264, 24.235], [9.839, 5.868, 19.083], [7.295, 4.265, 22.649], [2.694, 2.503, 17.348], [2.047, 0.765, 22.647], [9.826, 7.762, 22.844], [4.57, 9.618, 19.268], [0.874, 7.523, 18.702], [8.488, 6.045, 20.976], [7.191, 0.519, 20.636], [5.402, 1.42, 15.158], [4.576, 7.765, 22.845], [10.157, 9.511, 24.658], [1.69, 0.641, 20.521], [0.704, 6.036, 20.649], [1.735, 4.222, 20.552], [6.669, 9.132, 18.678], [5.999, 6.305, 20.307], [4.097, 6.133, 12.849], [0.54, 6.144, 14.397], [9.499, 9.347, 17.972], [0.303, 2.273, 13.9], [6.241, 9.7, 13.826], [5.536, 6.127, 15.612], [8.434, 6.643, 13.498], [3.721, 9.504, 14.68], [9.284, 6.259, 15.116], [3.078, 4.437, 18.982], [9.417, 8.189, 15.731], [8.268, 7.201, 18.73], [10.35, 1.766, 16.486], [7.432, 10.076, 16.249], [5.002, 5.882, 17.502], [10.165, 6.336, 17.043], [5.266, 9.937, 15.181], [1.601, 1.086, 17.017], [2.266, 6.368, 12.433], [8.191, 1.092, 18.924], [9.293, 2.509, 15.05], [5.805, 4.209, 15.309], [4.414, 5.811, 19.309], [7.502, 6.336, 16.089], [4.923, 10.301, 17.278], [10.659, 8.361, 17.221], [7.957, 2.176, 13.706], [5.876, 9.387, 20.893]]}, "run_times": ["melt and quench of 2 cells with the learned potential PET-MAD, 64 runs (173 atoms): 2,261 to 5,002 s each on 4 vCPUs (AMD EPYC, Intel Xeon).", "r²SCAN relaxation, 128 runs (173 atoms): 143 to 1,154 s each on 16 vCPUs (AMD EPYC, Intel Xeon).", "HSE06 single point, 4 runs (173 atoms): 465 to 1,065 s each on 16 vCPUs (AMD EPYC, Intel Xeon)."]}